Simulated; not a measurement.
{"formula": "ScTiCoRu", "space_group": "P4mm", "property": "magnetic ground state among collinear orders", "method": {"name": "r²SCAN", "program": "dft", "known_error": "On metals of V to Ni other than oxides and halides in our tests, it told rightly whether a magnet has a net moment or is an antiferromagnet in 82 of 96, made strong magnets' net moments 14% too large on average, and gave moments to 13 of 22 that have no magnetic order. Its competing phases and elements may have used any of our builds. Put on one zero, their energies agreed within 0.13 meV per atom in nine of ten, but about one magnetic run in fifty ended in another state."}, "notes": ["The moments are spins alone, and a site's is that within a sphere whose radius is about 0.4 of its atom's shortest bond.", "r²SCAN puts the magnetic metals Cr, Fe and Co too low in energy beside many of their compounds, so one that has been made can seem unstable, most of all where that element is among its competing phases.", "Plain r²SCAN's moments in the antiferromagnetic metals that we tested were about right where the measured ones are large, but 1 to 2 μB too high where those are about 2 μB or less. Plain r²SCAN also gives moments, small or large, to many metals that have no magnetic order."], "caution": "Some of these results are doubtful; see the notes after them.", "values": {"magnetic_order": "antiferromagnetic", "kind_of_order_is_decided_in_this_method": false, "net_moment_μB_per_formula_unit": 0.0, "site_moments_μB": {"Sc": [0.12, -0.12], "Ti": [0.22, -0.22], "Co": [1.19, -1.19]}, "list_of_orders": [{"order": "parallel spins", "energy_meV_per_magnetic_atom": 0}, {"order": "the ground state's order (spins opposed in none of the Co–Co pairs at 3.09 Å, none at 4.37 Å, none at 6.19 Å and all at 6.23 Å)", "energy_meV_per_magnetic_atom": 0.8}, {"order": "spins opposed in half of the Co–Co pairs at 3.09 Å, all at 4.37 Å, none at 6.19 Å and none at 6.23 Å", "energy_meV_per_magnetic_atom": 49}, {"order": "spins opposed in 1/4 of the Co–Co pairs at 3.09 Å, half at 4.37 Å, half at 6.19 Å and none at 6.23 Å", "energy_meV_per_magnetic_atom": 59}, {"order": "spins opposed in all of the Co–Co pairs at 3.09 Å, none at 4.37 Å, none at 6.19 Å and none at 6.23 Å", "energy_meV_per_magnetic_atom": 126}]}, "structure": {"cell": {"a": 3.104, "c": 6.184}, "sites": [["Sc", "1a", 0, 0, 0], ["Ti", "1a", 0, 0, 0.4946], ["Co", "1b", 0.5, 0.5, 0.263], ["Ru", "1b", 0.5, 0.5, 0.7264]], "relaxed_in": "r²SCAN", "starting_structure": "a calculated one from the Alexandria database"}, "ground_state": {"method": "r²SCAN", "program": "dft", "energy_above_hull_meV_per_atom": 15}, "notes_on_the_results": {"notes": ["By their coarse meshes of k-points, the list's energies can be several meV off.", "The magnetic order is undecided, since the lowest states are too close to rank with confidence. One of them has a net moment of 0.3 μB per formula unit, and the values are for another. Spins are parallel out to 4.39 Å, and opposed in all of the Co–Co pairs at 6.18 Å and in none at 6.21 Å. The spins form alternating (001) layers, 6.2 Å apart.", "This is the lowest state found from nine collinear starts. The list's distances and energies, per Co, are from rougher runs with fewer k-points, on the structure relaxed from parallel spins. With the two compared states relaxed and with the full k-points, this state lies 0.7 meV per Co below parallel spins. The list leaves out further states, from +69 up."]}}